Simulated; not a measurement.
{"formula": "BaFe4Sb12", "space_group": "Im-3", "property": "relaxed structure and formation energy", "method": {"name": "r²SCAN", "program": "dft", "known_error": "On magnetic metals in our tests, it missed measured formation enthalpies by 0.08 eV per atom and volumes by 2% on average. Its competing phases and elements may have used one too. Put on one zero, their energies agreed within 0.13 meV per atom in nine of ten, but about one magnetic run in fifty ended in another state."}, "notes": ["A learned potential took the relaxation's first steps, and DFT finished it. No distortion of lower symmetry was looked for, except any that an order of spins or orbitals brings, so the crystal may be unstable against one.", "The values with spin–orbit coupling rest on a further run, with no atom moved and the spins started along c. All the others leave it out.", "The hull is built from a list of measured and predicted phases of these elements, in the same method. Most of those were relaxed by a learned potential and then loosely by DFT, which in a few left the potential's cell as it was.", "In our tests the cohesive energies of 22 transition metals missed by 0.4 eV per atom on average, and a compound carries its elements' errors in proportion.", "The states at the Fermi level are averaged over about 0.1 eV.", "Our list of phases has no other structure of this formula, so none was compared.", "r²SCAN puts the magnetic metals Cr, Fe and Co too low in energy beside many of their compounds, so one that has been made can seem unstable, most of all where that element is among its competing phases. In our tests, the formation energies of CoSb, Co₂P, Zr₂Co, HfCo₂, FeGe, FeSi and Cr₃Si lay about 0.1 to 0.2 eV per atom above measured ones, but those of Pt's alloys with Cr or Fe (CrPt₃, FePt, FePt₃ and Fe₃Pt) lay about as far below.", "r²SCAN can give a metal moments that are too large, or that the real one lacks, and can choose the wrong order."], "structure": {"cell": {"a": 9.254}, "sites": [["Ba", "2a", 0, 0, 0], ["Fe", "8c", 0.25, 0.25, 0.25], ["Sb", "24g", 0, 0.1615, 0.3399]], "relaxed_in": "r²SCAN", "before_relaxation": {"source": "a calculated one from the Materials Project", "space_group": "Im-3", "cell": {"a": 9.247}, "sites": [["Ba", "2a", 0, 0, 0], ["Fe", "8c", 0.25, 0.25, 0.25], ["Sb", "24g", 0, 0.1635, 0.3379]]}}, "values": {"formation_energy_eV_per_atom": -0.115, "energy_above_hull_meV_per_atom": 49, "cohesive_energy_eV_per_atom": 3.13, "band_gap_eV": 0.0, "states_at_fermi_level_per_eV_per_atom": 0.33, "unenhanced_sommerfeld_coefficient_mJ_per_K2_per_mol_of_atoms": 0.77, "density_g_per_cm3": 7.63, "volume_Å3_per_atom": 23.31, "magnetic_order": "antiferromagnetic", "kind_of_order_is_decided_in_this_method": true, "net_moment_μB_per_formula_unit": 0.0, "formation_energy_with_spin_orbit_eV_per_atom": -0.112, "band_gap_with_spin_orbit_eV": 0.0, "states_at_fermi_level_with_spin_orbit_per_eV_per_atom": 0.34, "dimensions_of_bonding": 3, "is_polar": false, "nearest_neighbours_Å": {"Fe–Sb": 2.59, "Ba–Sb": 3.48}, "neighbours": {"Ba": "12 Sb at 3.48 Å [distorted icosahedron]", "Fe": "6 Sb at 2.59 Å [octahedron, angles 84 to 96°]", "Sb": "2 Fe at 2.59 Å (126° apart), 2 Sb at 2.96 and 2.99 Å and 1 Ba at 3.48 Å [4 more Sb at 3.47 Å]"}, "lowest_mixture_of_other_formulas": [{"formula": "Sb", "share_of_atoms": 0.529}, {"formula": "BaSb3", "space_group": "C2/m", "share_of_atoms": 0.235, "formation_energy_eV_per_atom": -0.694, "structure_is_from": "the Materials Project"}, {"formula": "Fe", "share_of_atoms": 0.235}], "energy_above_that_mixture_meV_per_atom": 49}, "measured": ["Measurements find no magnetic order, down to 2 K, by magnetisation measurements, on a polycrystal (Leithe-Jasper et al., Physical Review Letters, 2003).", "The measured Weiss temperature is 31 K, from the susceptibility above 200 K, on a powder (Matsuoka et al., arXiv:cond-mat/0412094, 2004).", "The measured Sommerfeld coefficient is 115 mJ/K² per mole of formula units, by relaxation calorimetry, on a polycrystal (Leithe-Jasper et al., Physical Review Letters, 2003).", "Measured: Sommerfeld coefficient 6.76 mJ/(K² mol of atoms) (by relaxation calorimetry, on a polycrystal).", "Measured: Sommerfeld coefficient 6.12 mJ/(K²·mol of atoms) (filled skutterudite, C/T extrapolated to 0 K).", "Measured: band gap 0 eV (filled skutterudite, a metal, no gap)."], "notes_on_the_results": {"notes": ["The formation energy is relative to bcc Ba, ferromagnetic bcc Fe and rhombohedral Sb.", "The relaxed crystal is itself among the listed phases, one from the Materials Project, and the Materials Project or the COD lists a sample in its space group."]}, "run_times": {"relaxation_and_ground_state": ["r²SCAN single point, 6 runs (17 atoms): from 13 s (5×5×5 k-mesh, light settings) to 44 s (108 k-points, spin-polarised, light settings) on 4 vCPUs (AMD EPYC), summing to 2.3 min.", "r²SCAN single point, 12 runs (spin-polarised): from 13 s (34 atoms, 54 k-points, light settings) to 31 s (17 atoms, 5×5×5 k-mesh, light settings) on 16 vCPUs (AMD EPYC), summing to 4.1 min.", "r²SCAN relaxation, 4 runs (spin-polarised): from 14 s (17 atoms, 5×5×5 k-mesh, 4 steps) to 35 s (34 atoms, 54 k-points, 6 steps) on 16 vCPUs (AMD EPYC), summing to 95 s.", "r²SCAN single point with band energies (34 atoms, 108 k-points, bands at 32 k-points, spin-polarised): 75 s on 16 vCPUs (AMD EPYC).", "r²SCAN single point with density of states (34 atoms, 32 k-points, 256-point k-mesh for the density of states, spin-polarised): 42 s on 16 vCPUs (AMD EPYC).", "r²SCAN+SOC single point with density of states (34 atoms, 32 k-points, 256-point k-mesh for the density of states): 53 min on 16 vCPUs (AMD EPYC).", "Together these used 16 vCPU-hours."]}}